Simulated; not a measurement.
{"series": "Splitting the dimer of ScZ3, in the gas", "what_changes": "the ligand Z", "about": "These values are gathered from the members' own records, and the series may have further members that aren't given here. A pair of members is compared in the methods that have both. The methods disagree on it if two put it in opposite orders, each by more than any stated margin, and it's otherwise too close to tell if one is within that margin. Signs are counted likewise. A percentage is null where the mean size is within the margin. Agreement between methods doesn't show that they're right.", "quantities": [{"quantity": "the reaction's enthalpy at 298 K, in kJ/mol", "methods_and_checks": ["Single points, in Gaussian bases, on PBE0-D3(BJ) structures, with shared vibrational and spin–orbit terms. CCSD(T) is in a triple-zeta basis, with MP2's correction to quadruple zeta. A member may never have been made. The check that follows covers only the members that are marked as within it. On 20 measured enthalpies of splitting dimers (halides of Li, Na, K, Al, Ga, In, Sn and Fe, and Al2Me6), ωB97M-V is off by a mean of 5 kJ/mol (3.1%), and passes the marks that were set beforehand."], "members": [{"member": "ScH3 (Z = H)", "note": "The dimer is bridged by 4 H. ωB97M-V's reaction energy is 28 kJ/mol below CCSD(T)'s 281 (both electronic), so the main value is unsure.", "ωB97M-V": 236.7, "PBE0-D3(BJ)": 270.3, "r²SCAN-D4": 283.4, "ωB97M(2)": 257.3, "CCSD(T)": 264.6}, {"member": "ScMe3 (Z = Me)", "note": "The dimer is bridged by 2 Me. ωB97M-V's reaction energy is 30 kJ/mol below CCSD(T)'s 247 (both electronic), so the main value is unsure.", "ωB97M-V": 209.3, "PBE0-D3(BJ)": 214.3, "r²SCAN-D4": 218.2, "ωB97M(2)": 224.4, "CCSD(T)": 239.6}, {"member": "ScEt3 (Z = Et)", "note": "The dimer is bridged by 2 Et.", "ωB97M-V": 191.1, "PBE0-D3(BJ)": 195.5, "r²SCAN-D4": 181.5, "ωB97M(2)": 202.4, "CCSD(T)": 212.5}, {"member": "Sc(nPr)3 (Z = nPr, propyl)", "note": "The dimer is bridged by 2 nPr.", "ωB97M-V": 185.4, "PBE0-D3(BJ)": 188.7, "r²SCAN-D4": 175.6, "ωB97M(2)": 195.1}, {"member": "Sc(iPr)3 (Z = iPr, isopropyl)", "note": "The dimer is bridged by 2 iPr.", "ωB97M-V": 189.1, "PBE0-D3(BJ)": 191.6, "r²SCAN-D4": 173.9, "ωB97M(2)": 200.4}, {"member": "Sc(iBu)3 (Z = iBu, isobutyl)", "note": "The dimer is bridged by 2 iBu.", "ωB97M-V": 191.0, "PBE0-D3(BJ)": 190.2, "r²SCAN-D4": 174.2, "ωB97M(2)": 194.5}, {"member": "Sc(tBu)3 (Z = tBu, tert-butyl)", "note": "The dimer is bridged by 2 tBu. Without the double hybrid the functionals' values of the reaction energy still span 46 kJ/mol, and no CCSD(T) decides between them. Its own record has more doubts.", "ωB97M-V": 131.4, "PBE0-D3(BJ)": 108.8, "r²SCAN-D4": 85.7, "ωB97M(2)": 139.5}, {"member": "Sc(vinyl)3 (Z = vinyl, vinyl)", "note": "The dimer is bridged by 4 vinyl.", "ωB97M-V": 168.3, "PBE0-D3(BJ)": 177.1, "r²SCAN-D4": 172.4, "ωB97M(2)": 182.1, "CCSD(T)": 184.3}, {"member": "ScPh3 (Z = Ph)", "note": "The dimer is bridged by 2 Ph.", "ωB97M-V": 289.5, "PBE0-D3(BJ)": 270.8, "r²SCAN-D4": 259.7, "ωB97M(2)": 302.3}, {"member": "Sc(SiH3)3 (Z = SiH3, silyl)", "note": "The dimer is bridged by 4 SiH3. ωB97M-V's reaction energy is 25 kJ/mol below CCSD(T)'s 382 (both electronic), so the main value is unsure.", "ωB97M-V": 346.0, "PBE0-D3(BJ)": 375.7, "r²SCAN-D4": 370.1, "ωB97M(2)": 372.0, "CCSD(T)": 371.4}, {"member": "Sc(SiMe3)3 (Z = SiMe3, trimethylsilyl)", "note": "The dimer is bridged by 4 SiMe3.", "ωB97M-V": 347.1, "PBE0-D3(BJ)": 379.7, "r²SCAN-D4": 364.2, "ωB97M(2)": 379.8}, {"member": "ScF3 (Z = F)", "note": "The dimer is bridged by 2 F.", "ωB97M-V": 238.4, "PBE0-D3(BJ)": 231.6, "r²SCAN-D4": 237.9, "ωB97M(2)": 247.0, "CCSD(T)": 263.1}, {"member": "ScCl3 (Z = Cl)", "note": "The dimer is bridged by 2 Cl.", "ωB97M-V": 196.9, "PBE0-D3(BJ)": 197.0, "r²SCAN-D4": 195.7, "ωB97M(2)": 207.8, "CCSD(T)": 214.5}, {"member": "ScBr3 (Z = Br)", "note": "The dimer is bridged by 2 Br.", "ωB97M-V": 189.0, "PBE0-D3(BJ)": 191.2, "r²SCAN-D4": 186.5, "ωB97M(2)": 200.6, "CCSD(T)": 209.0}, {"member": "Sc(NCO)3 (Z = NCO, isocyanato)", "note": "The dimer is bridged by 2 NCO.", "ωB97M-V": 221.2, "PBE0-D3(BJ)": 217.1, "r²SCAN-D4": 214.7, "ωB97M(2)": 234.9, "CCSD(T)": 242.9}, {"member": "Sc(NH2)3 (Z = NH2, amido)", "note": "The dimer is bridged by 2 NH2. ωB97M-V's reaction energy is 26 kJ/mol below CCSD(T)'s 281 (both electronic), so the main value is unsure.", "ωB97M-V": 249.4, "PBE0-D3(BJ)": 249.8, "r²SCAN-D4": 245.1, "ωB97M(2)": 261.3, "CCSD(T)": 275.3}, {"member": "Sc(NHMe)3 (Z = NHMe, methylamido)", "note": "The dimer is bridged by 2 NHMe.", "ωB97M-V": 248.8, "PBE0-D3(BJ)": 248.2, "r²SCAN-D4": 239.1, "ωB97M(2)": 258.3, "CCSD(T)": 273.7}, {"member": "Sc(NMe2)3 (Z = NMe2, dimethylamido)", "note": "The dimer is bridged by 2 NMe2.", "ωB97M-V": 254.1, "PBE0-D3(BJ)": 248.7, "r²SCAN-D4": 240.6, "ωB97M(2)": 262.3}, {"member": "Sc(NEtMe)3 (Z = NEtMe, ethylmethylamido)", "note": "The dimer is bridged by 2 NEtMe.", "ωB97M-V": 253.1, "PBE0-D3(BJ)": 246.7, "r²SCAN-D4": 236.2, "ωB97M(2)": 256.4}, {"member": "Sc(OH)3 (Z = OH, hydroxo)", "note": "The dimer is bridged by 2 OH. ωB97M-V's reaction energy is 25 kJ/mol below CCSD(T)'s 296 (both electronic), so the main value is unsure.", "ωB97M-V": 263.8, "PBE0-D3(BJ)": 259.2, "r²SCAN-D4": 261.9, "ωB97M(2)": 273.7, "CCSD(T)": 288.9}, {"member": "Sc(OMe)3 (Z = OMe, methoxo)", "note": "The dimer is bridged by 2 OMe. ωB97M-V's reaction energy is 25 kJ/mol below CCSD(T)'s 287 (both electronic), so the main value is unsure.", "ωB97M-V": 255.2, "PBE0-D3(BJ)": 249.6, "r²SCAN-D4": 249.4, "ωB97M(2)": 264.5, "CCSD(T)": 280.7}, {"member": "Sc(OEt)3 (Z = OEt, ethoxo)", "note": "The dimer is bridged by 2 OEt.", "ωB97M-V": 270.2, "PBE0-D3(BJ)": 264.6, "r²SCAN-D4": 261.3, "ωB97M(2)": 277.6}, {"member": "Sc(OiPr)3 (Z = OiPr, isopropoxo)", "note": "The dimer is bridged by 2 OiPr.", "ωB97M-V": 286.8, "PBE0-D3(BJ)": 280.3, "r²SCAN-D4": 274.2, "ωB97M(2)": 290.9}, {"member": "Sc(OtBu)3 (Z = OtBu, tert-butoxo)", "note": "The dimer is bridged by 2 OtBu.", "ωB97M-V": 304.5, "PBE0-D3(BJ)": 297.0, "r²SCAN-D4": 287.0, "ωB97M(2)": 305.0}, {"member": "Sc(OSiMe3)3 (Z = OSiMe3, trimethylsiloxo)", "note": "The dimer is bridged by 2 OSiMe3.", "ωB97M-V": 310.7, "PBE0-D3(BJ)": 317.9, "r²SCAN-D4": 296.6, "ωB97M(2)": 312.7}, {"member": "Sc(SH)3 (Z = SH, sulfanyl)", "note": "The dimer is bridged by 4 SH.", "ωB97M-V": 223.3, "PBE0-D3(BJ)": 236.9, "r²SCAN-D4": 217.0, "ωB97M(2)": 238.5, "CCSD(T)": 242.5}, {"member": "Sc(SMe)3 (Z = SMe, methanethiolato)", "note": "The dimer is bridged by 4 SMe.", "ωB97M-V": 267.7, "PBE0-D3(BJ)": 285.5, "r²SCAN-D4": 262.9, "ωB97M(2)": 285.1, "CCSD(T)": 282.0}], "agreement": {"margin": 4.0, "all methods": {"on_each_member's_sign": {"agree": 27, "disagree": 0}, "on_each_pair's_order": {"agree": 298, "disagree": 18, "too_close_to_tell": 35}}, "PBE0-D3(BJ) against ωB97M-V": {"on_each_member's_sign": {"agree": 27, "disagree": 0}, "on_each_pair's_order": {"agree": 313, "disagree": 10, "too_close_to_tell": 28}, "mean_difference": 2.44, "mean_absolute_difference_as_percent_of_the_mean_size": 3.9, "mean_absolute_difference_in_changes_between_members_as_percent_of_their_mean_size": 24.1}, "r²SCAN-D4 against ωB97M-V": {"on_each_member's_sign": {"agree": 27, "disagree": 0}, "on_each_pair's_order": {"agree": 305, "disagree": 11, "too_close_to_tell": 35}, "mean_difference": -5.67, "mean_absolute_difference_as_percent_of_the_mean_size": 5.4, "mean_absolute_difference_in_changes_between_members_as_percent_of_their_mean_size": 28.6}, "ωB97M(2) against ωB97M-V": {"on_each_member's_sign": {"agree": 27, "disagree": 0}, "on_each_pair's_order": {"agree": 322, "disagree": 0, "too_close_to_tell": 29}, "mean_difference": 11.4, "mean_absolute_difference_as_percent_of_the_mean_size": 4.7, "mean_absolute_difference_in_changes_between_members_as_percent_of_their_mean_size": 12.3}, "CCSD(T) against ωB97M-V": {"on_each_member's_sign": {"agree": 15, "disagree": 0}, "on_each_pair's_order": {"agree": 96, "disagree": 0, "too_close_to_tell": 9}, "mean_difference": 22.7, "mean_absolute_difference_as_percent_of_the_mean_size": 9.7, "mean_absolute_difference_in_changes_between_members_as_percent_of_their_mean_size": 11.1}}}]}